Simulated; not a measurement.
{"formula": "RbCuZrS3", "space_group": "Cmcm", "property": "Bader charges", "method": {"name": "r²SCAN, with Bader's analysis of the density", "program": "our DFT code", "known_error": "In our tests on over 100 crystals, our DFT code's and VASP's mean charges of an element differed by 0.01 e in the median, and by about 0.3 e at most, in perchlorates, where our DFT code's match a calculation with all the electrons."}, "notes": ["A Bader charge is not an oxidation state: in a salt it's usually smaller, and in an alloy it also counts how the atoms share the space.", "Our own script averages the atoms' charges, and gives any maximum of the density on a bond between two like atoms of a non-metal or metalloid to those atoms.", "The remaining notes are on the crystal's structure and ground state.", "r²SCAN puts Cu's and Ag's filled d levels too high, so such a compound's gap is typically 0.6 to 1.1 eV too narrow, and can close."], "structure": {"cell": {"a": 3.767, "b": 14.742, "c": 9.83}, "sites": [["Rb", "4c", 0, 0.2571, 0.25], ["Cu", "4c", 0, 0.5345, 0.25], ["Zr", "4a", 0, 0, 0], ["S", "4c", 0, 0.9416, 0.25], ["S", "8f", 0, 0.3841, 0.553]], "relaxed_in": "r²SCAN", "starting_structure": "a calculated one from the Alexandria database"}, "values": {"mean_charges_e": {"Rb": 0.83, "Cu": 0.46, "Zr": 2.17, "S": -1.15}, "mean_basin_volumes_Å3": {"Rb": 26.5, "Cu": 12.7, "Zr": 12.5, "S": 28.3}}, "ground_state": {"method": "r²SCAN", "program": "our DFT code", "energy_above_hull_meV_per_atom": 0, "magnetic_order": "none"}, "run_times": {"this_property": ["Our DFT code, r²SCAN single point with Bader charges (12 atoms, 144 k-points): 29 s on 4 vCPUs (Intel Xeon)."]}}